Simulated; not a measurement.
{"formula": "AlP", "space_group": "F-43m", "property": "relaxed structure and ground state", "method": {"name": "r²SCAN", "program": "dft", "in_general": "The crystal is relaxed with density functional theory in a plane-wave PAW code, using r²SCAN, a meta-GGA functional, with spin. DFT starts from a learned potential's guess (PET-MAD or PET-OMat) where that lies near the starting structure, and from the starting structure too where the guess goes far. A few collinear magnetic orders are tried wherever a moment survives, and the relaxation keeps the starting symmetry unless such an order lowers it. All this is at 0 K, for perfectly ordered crystals, without zero-point energy, spin–orbit coupling, a Hubbard U or long-range dispersion forces."}, "values": {"volume_Å3_per_atom": 20.56, "density_g_per_cm3": 2.34, "formation_energy_eV_per_atom": -0.746, "cohesive_energy_eV_per_atom": 4.23, "band_gap_eV": 1.93, "least_direct_gap_eV": 3.9, "magnetic_order": "none"}, "structure": {"cell": {"a": 5.479}, "sites": [["Al", "4a", 0, 0, 0], ["P", "4c", 0.25, 0.25, 0.25]], "relaxed_in": "r²SCAN", "starting_structure": "a measured one from the Crystallography Open Database", "before_relaxation": {"space_group": "F-43m", "cell": {"a": 5.451}, "sites": [["Al", "4a", 0, 0, 0], ["P", "4c", 0.25, 0.25, 0.25]]}}, "measured": ["Measured at an unlisted temperature: a = 5.451 Å (Wyckoff, Crystal Structures, volume 1, 1963; COD 9008831). That cell is probably in the old kX units, and so may be 0.2% too short. The relaxed volume is 1.6% larger."], "notes_on_the_results": {"notes": ["Relaxed AlP: space group F-43m, 2 atoms in the primitive cell, 20.56 Å³ per atom, 2.34 g/cm³", "Neighbours: Al has 4 P at 2.37 Å [AlP₄ tetrahedron]. P has 4 Al at 2.37 Å. The shortest Al–Al distance is 3.87 Å.", "Formation energy: −0.746 eV per atom, from fcc Al (space group Fm-3m) and black P (space group Cmce; measured enthalpies usually start from red P or else from white P, which lies higher).", "Cohesive energy: 4.23 eV per atom, from free atoms. The elements' own are Al 3.59, P 3.39.", "Magnetism: no moments survive from a start with parallel spins.", "Band gap (r²SCAN): 1.93 eV, indirect, from Γ to X. The least direct gap is 3.90 eV, at Γ."]}, "run_times": {"this_calculation": ["The learned potential PET-MAD, first guess at the structure, which DFT may not use (2 atoms): 13 s on 4 vCPUs (AMD EPYC).", "r²SCAN single point, 2 runs (2 atoms): 2 s (1,024 k-points) and 5 s (6×6×6 k-mesh, spin-polarised) on 4 vCPUs (Intel Xeon).", "r²SCAN relaxation (2 atoms, 6×6×6 k-mesh, 4 steps): 4 s on 4 vCPUs (Intel Xeon).", "r²SCAN single point with band energies, 4 runs (2 atoms, 6×6×6 k-mesh): from 1 s (bands at 27 k-points) to 3 s (bands at 11 k-points) on 4 vCPUs (Intel Xeon), summing to 8 s.", "Together these used 2.1 vCPU-minutes."]}}